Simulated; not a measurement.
{"formula": "WB2", "space_group": "P6_3/mmc", "property": "the elastic constants, and the bulk, shear and Young's moduli", "method": {"name": "small strains, starting from the crystal as relaxed in revPBE+D3", "program": "our DFT code", "run_in": "revPBE+D3", "as_run": ["Our DFT code strained the relaxed crystal, in revPBE+D3."], "in_general": "The cell is strained slightly along each independent direction, its atoms are relaxed, and the elastic constants are read from the stresses, in the ground state's own method and magnetic order. The moduli are Hill's means for a dense polycrystal at 0 K. They say how a perfect crystal gives at first, and nothing of when it yields or breaks. Our DFT code, VASP or ABINIT gives the forces and stresses, and our own scripts fit the constants to them. Outside our DFT code they also relax the atoms, and they correct VASP's stress for its cutoff.", "caveats": ["This compound was long called W₂B₅, but is now known to be W₂B₄."]}, "notes": ["Our DFT code strained the relaxed crystal, in revPBE+D3."], "structure": {"cell": {"a": 2.98, "c": 13.938}, "sites": [["W", "4f", "1/3", "2/3", 0.6351], ["B", "2b", 0, 0, 0.25], ["B", "2c", "1/3", "2/3", 0.25], ["B", "4f", "1/3", "2/3", 0.0232]], "relaxed_in": "revPBE+D3", "starting_structure": "a calculated one from the Materials Project"}, "values": {"bulk_modulus_in_GPa": 343, "shear_modulus_in_GPa": 245, "Young's_modulus_in_GPa": 594}, "notes_on_the_results": {"notes": ["Elastic constants in GPa (atoms relaxed under strains of about 2%, x along a and y in the plane of a and b): C₁₁ = 636, C₁₂ = 154, C₁₃ = 201, C₃₃ = 721, C₄₄ = 253.", "A polycrystal, by Hill's mean: bulk modulus 343 GPa, shear modulus 245 GPa, Young's modulus 594 GPa, Poisson's ratio 0.21."]}, "run_times": {"this_calculation": ["Our DFT code, revPBE+D3 relaxation in a fixed cell for the elastic constants, 4 runs (12 atoms, 2,645 k-points, 4 steps): 6 to 58 s each on 16 vCPUs, summing to 1.8 min."]}}